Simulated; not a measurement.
{"material": "amorphous SiO₂/largely crystalline HfO₂ with an oxide layer of 75% Tb and 25% Y", "family": "dipole layers between amorphous silica and largely crystalline hafnia", "design": {"dopant": "Tb", "codopant": "Y", "share": 25}, "added_cations_1e14_per_cm2": {"Tb": 5.44, "Y": 1.81}, "method": "Learned potentials made this structure. NEP89 quenched the two films, and PET-MAD relaxed them, and then, with every mass set to 25 u, melted the middle of the stack at 5000 K, held it at 3200 K for 4.5 ps, cooled it to 1400 K in 9 ps and then to 100 K, and relaxed it. r²SCAN in our DFT code at 500 eV (PAW, Γ point, dipole correction) then relaxed it for up to 12 steps, towards 0.12 eV/Å. Atoms tagged 0 stayed where the potentials put them, and those tagged 2 moved as one body. The undoped stacks' and crystalline oxides' values were calculated beforehand in our DFT code, with the same PAW files. A threshold shift is the vacuum step of a blank, which is the same stack with a layer of HfO₂, less this stack's. The learned potential is poor for open 4f shells, so it melted Y in place of Tb, and only the DFT relaxation tells the two apart. There Tb is trivalent, with its 4f electrons held in the core, so their levels are left out of the gap.", "check_against_measurements": "This method missed its check: for six elements, differences between mean shifts were 0.32 V off, where 0.25 was allowed and predicting no change gives 0.44. That supports a large change's direction, and not its size. The other quantities are unchecked. No measured shift was compared for Tb. Measured with Y alone, in other stacks: −0.14 V for 0.1 nm of its oxide, and −0.22 V for 0.7 nm (Zheng et al., IEEE Transactions on Electron Devices, 2022).", "limits": "There is no silicon channel, gate metal or fixed charge, and the layer was put at the interface by hand. The potentials have no explicit long-range electrostatics. PET-MAD's energies favour large dipoles more than r²SCAN's do, so it probably exaggerates differences between layers. The slab's free faces can set its gap. The melt's height is fixed by an assumed volume for each oxide, which the added thickness mostly repeats.", "note": "This is one small glass. Its step scatters from glass to glass by 0.6 to 1.2 V, depending on the layer, so only the mean of many is a prediction. A state's shares are as our DFT code divides it among the atoms, and another division would give other shares.", "caution": "Some of these results are doubtful; see the notes after them.", "zero_of_the_shifts": "The blank only adds HfO₂ to HfO₂, which should shift nothing, yet its vacuum step lies 0.26 ± 0.05 V from that of the stack with no layer, for an unknown cause. So the zero of these shifts is unsure by about that much, and those from the blank were mostly more negative than the measured ones.", "threshold_shift_of_all_cells_V": {"mean": -0.45, "standard_error": 0.07, "cells": 126, "mean_from_the_stack_with_no_layer": -0.193}, "r2SCAN": {"vacuum_step_hafnia_less_silica_eV": 0.342, "slab_gap_eV": 3.618, "highest_filled_state_shares": {"O": 0.95, "Si": 0.0, "Hf": 0.04, "Y": 0.0, "Tb": 0.0}, "lowest_empty_state_shares": {"O": 0.51, "Si": 0.07, "Hf": 0.36, "Y": 0.02, "Tb": 0.03}, "threshold_shift_V": -1.891, "largest_force_left_eV_per_angstrom": 0.074, "dopants": {"Tb": {"effective_coordination_number": 5.11, "oxygen_bond_angstrom": 2.243, "share_of_its_oxygens_on_Si": 0.38, "share_of_its_oxygens_on_Hf": 0.71}, "Y": {"effective_coordination_number": 4.59, "oxygen_bond_angstrom": 2.25, "share_of_its_oxygens_on_Si": 0.2, "share_of_its_oxygens_on_Hf": 0.8}}, "Si_O_Si_bridges": 42, "oxygens_on_one_Si": 12, "O_O_bonds": 0}, "structure_from_the_learned_potentials": {"cell_angstrom": [10.5, 10.5, 29.0], "elements": "O O Si O O O O O O O Si O O O Si Si O O Si Si O O Si Si O O Si O Si Si O Si Si Si Si Si O Si Si O Si O Si O O O O O Si O O O O O O Si O O O O O O O Si O O Si O O O O O Hf O O Hf O O O O O Hf Hf Hf O Hf O O O O Hf O O O Hf O O Hf Hf O O O O O O O Hf O O O Hf Hf Hf O O O O O O O O Hf O O O Hf Hf Hf O Hf O Hf O O Hf O O O O Hf Hf Hf O O O O O Y O O Tb Tb Tb O Tb O O Y Tb O O Tb O O", "tags": "01011101001011010000100101111100011100000000010100001111011111011111100021121221221111222221221111221121121221112112212122112112122221121122122111111111111111111111", "positions_angstrom": [[8.918, 8.432, 8.205], [0.86, 5.798, 12.182], [9.775, 1.052, 6.971], [8.035, 9.776, 10.066], [0.393, 3.333, 13.465], [5.446, 10.086, 10.466], [4.837, 8.443, 7.803], [0.988, 8.45, 15.93], [6.283, 1.078, 8.419], [0.777, 1.049, 6.384], [5.344, 8.501, 13.238], [5.702, 6.305, 5.374], [0.338, 9.751, 9.906], [4.829, 6.939, 9.806], [7.134, 6.383, 6.247], [1.353, 4.622, 13.226], [3.78, 4.45, 5.119], [2.109, 9.531, 5.259], [1.842, 8.138, 6.1], [5.511, 2.351, 7.773], [5.078, 0.911, 15.692], [2.535, 3.349, 7.073], [4.111, 5.93, 5.77], [8.026, 4.782, 10.112], [6.579, 3.515, 7.55], [1.563, 5.385, 14.661], [0.568, 0.939, 9.733], [4.77, 5.259, 11.617], [9.893, 6.406, 11.752], [9.428, 8.943, 9.67], [4.159, 5.885, 7.394], [8.142, 3.76, 7.272], [2.794, 3.078, 8.642], [6.441, 2.678, 11.593], [3.753, 4.026, 11.351], [1.998, 8.32, 17.182], [8.94, 2.442, 6.672], [2.239, 0.499, 5.957], [9.228, 8.556, 6.614], [8.087, 7.658, 5.845], [5.133, 6.892, 8.237], [8.111, 5.044, 6.247], [3.501, 2.99, 5.808], [4.367, 2.756, 8.842], [4.866, 2.257, 6.299], [0.225, 1.568, 11.136], [2.849, 6.98, 5.451], [7.16, 6.148, 10.294], [3.508, 9.333, 8.132], [3.264, 0.193, 7.238], [6.653, 6.576, 7.789], [2.259, 8.384, 7.669], [9.659, 7.659, 10.702], [1.47, 9.255, 18.392], [3.258, 2.835, 15.562], [3.926, 9.977, 11.077], [0.204, 7.961, 6.157], [2.813, 4.085, 10.003], [7.112, 1.347, 11.033], [6.131, 7.373, 12.292], [4.07, 8.885, 12.295], [3.105, 0.681, 11.71], [8.663, 4.085, 8.783], [6.742, 0.3, 9.862], [3.192, 9.53, 9.695], [6.872, 3.759, 10.526], [5.74, 6.428, 11.041], [1.824, 1.817, 9.068], [7.004, 2.911, 13.073], [9.102, 10.183, 6.362], [2.8, 1.732, 5.026], [9.939, 0.973, 8.591], [10.293, 8.054, 23.547], [7.1, 7.874, 19.204], [10.332, 1.556, 19.285], [6.793, 2.806, 23.55], [1.52, 5.86, 20.208], [1.546, 4.1, 23.921], [3.293, 1.331, 22.16], [3.668, 7.981, 19.444], [10.291, 9.306, 21.964], [3.293, 2.805, 23.548], [6.785, 10.019, 19.572], [10.314, 5.985, 19.186], [1.551, 0.071, 20.431], [1.345, 2.532, 18.39], [8.543, 1.661, 23.974], [3.293, 6.582, 22.162], [6.794, 6.581, 22.161], [8.542, 9.35, 23.922], [8.543, 5.469, 22.449], [8.525, 10.496, 20.381], [10.294, 6.584, 22.158], [1.542, 1.659, 23.972], [5.243, 7.993, 16.6], [7.04, 7.028, 16.46], [2.018, 6.73, 17.548], [10.32, 9.923, 19.599], [3.293, 8.055, 23.549], [5.043, 1.659, 23.973], [9.725, 7.972, 19.294], [6.481, 9.459, 17.479], [10.292, 1.332, 22.161], [9.37, 10.001, 17.646], [2.676, 4.192, 18.213], [5.044, 6.909, 23.974], [6.988, 4.969, 16.279], [6.792, 9.305, 21.965], [10.292, 4.056, 21.967], [4.859, 7.895, 14.671], [8.498, 8.176, 17.494], [0.015, 10.378, 15.643], [6.794, 8.054, 23.549], [10.318, 4.016, 18.577], [3.451, 9.083, 16.883], [5.039, 4.1, 23.922], [8.54, 4.101, 23.924], [7.146, 4.622, 18.268], [6.793, 1.332, 22.162], [5.236, 4.806, 15.302], [8.545, 6.909, 23.974], [5.043, 0.219, 22.449], [8.636, 5.4, 20.277], [5.028, 0.044, 20.242], [3.293, 4.055, 21.964], [3.199, 9.875, 19.636], [6.788, 5.99, 19.674], [1.542, 0.219, 22.446], [4.985, 5.515, 20.267], [5.043, 5.469, 22.449], [5.042, 9.349, 23.922], [8.542, 0.22, 22.449], [6.793, 4.054, 21.966], [0.978, 1.588, 16.738], [3.29, 6.044, 19.244], [1.541, 9.35, 23.92], [3.021, 1.116, 18.347], [9.309, 7.014, 13.139], [3.293, 9.304, 21.964], [10.293, 2.805, 23.55], [3.144, 0.954, 16.286], [1.542, 5.47, 22.449], [1.542, 6.909, 23.974], [8.982, 8.676, 15.429], [7.188, 1.371, 18.695], [6.471, 9.621, 13.512], [8.96, 1.165, 15.395], [8.661, 2.888, 19.56], [7.02, 2.957, 15.791], [4.798, 2.77, 11.738], [8.526, 9.089, 13.274], [5.196, 2.778, 14.499], [10.201, 6.64, 15.197], [10.253, 10.326, 13.583], [3.195, 4.945, 16.215], [4.612, 6.317, 17.497], [9.214, 5.036, 11.179], [8.832, 2.999, 14.291], [1.395, 1.21, 12.868], [1.952, 0.261, 14.865], [2.744, 3.951, 12.641], [7.156, 0.905, 16.587], [8.677, 4.961, 15.176], [9.604, 6.483, 17.297]]}, "structure_after_r2SCAN": {"cell_angstrom": [10.5, 10.5, 29.0], "elements": "O O Si O O O O O O O Si O O O Si Si O O Si Si O O Si Si O O Si O Si Si O Si Si Si Si Si O Si Si O Si O Si O O O O O Si O O O O O O Si O O O O O O O Si O O Si O O O O O Hf O O Hf O O O O O Hf Hf Hf O Hf O O O O Hf O O O Hf O O Hf Hf O O O O O O O Hf O O O Hf Hf Hf O O O O O O O O Hf O O O Hf Hf Hf O Hf O Hf O O Hf O O O O Hf Hf Hf O O O O O Y O O Tb Tb Tb O Tb O O Y Tb O O Tb O O", "tags": "01011101001011010000100101111100011100000000010100001111011111011111100021121221221111222221221111221121121221112112212122112112122221121122122111111111111111111111", "positions_angstrom": [[8.918, 8.432, 8.205], [0.833, 5.844, 12.022], [9.775, 1.052, 6.971], [8.006, 9.796, 10.069], [0.292, 3.456, 13.374], [5.402, 10.117, 10.478], [4.837, 8.443, 7.803], [0.77, 8.697, 15.781], [6.283, 1.078, 8.419], [0.777, 1.049, 6.384], [5.195, 8.537, 13.253], [5.702, 6.305, 5.374], [0.308, 9.784, 9.949], [4.804, 6.945, 9.8], [7.134, 6.383, 6.247], [1.273, 4.72, 13.143], [3.78, 4.45, 5.119], [2.109, 9.531, 5.259], [1.842, 8.138, 6.1], [5.511, 2.351, 7.773], [4.833, 1.176, 15.581], [2.535, 3.349, 7.073], [4.111, 5.93, 5.77], [7.971, 4.795, 10.097], [6.579, 3.515, 7.55], [1.446, 5.543, 14.536], [0.553, 0.967, 9.742], [4.71, 5.279, 11.618], [9.844, 6.443, 11.697], [9.409, 8.968, 9.665], [4.159, 5.885, 7.394], [8.142, 3.76, 7.272], [2.794, 3.078, 8.642], [6.344, 2.747, 11.501], [3.681, 4.069, 11.307], [1.768, 8.594, 17.043], [8.94, 2.442, 6.672], [2.239, 0.499, 5.957], [9.228, 8.556, 6.614], [8.087, 7.658, 5.845], [5.133, 6.892, 8.237], [8.111, 5.044, 6.247], [3.501, 2.99, 5.808], [4.367, 2.756, 8.842], [4.866, 2.257, 6.299], [0.141, 1.662, 11.085], [2.849, 6.98, 5.451], [7.116, 6.17, 10.341], [3.508, 9.333, 8.132], [3.264, 0.193, 7.238], [6.653, 6.576, 7.789], [2.259, 8.384, 7.669], [9.633, 7.627, 10.589], [1.088, 9.472, 18.229], [3.03, 3.085, 15.447], [3.865, 10.015, 11.069], [0.204, 7.961, 6.157], [2.774, 4.136, 9.941], [7.05, 1.39, 11.033], [6.019, 7.392, 12.34], [3.962, 8.893, 12.249], [3.032, 0.72, 11.683], [8.663, 4.085, 8.783], [6.708, 0.317, 9.877], [3.164, 9.556, 9.676], [6.766, 3.773, 10.369], [5.685, 6.455, 11.068], [1.832, 1.813, 9.071], [6.88, 3.112, 12.95], [9.102, 10.183, 6.362], [2.8, 1.732, 5.026], [9.939, 0.973, 8.591], [9.781, 8.392, 23.359], [6.61, 8.126, 19.047], [9.84, 1.818, 19.022], [6.28, 3.144, 23.361], [1.018, 6.178, 20.053], [1.034, 4.437, 23.733], [2.781, 1.669, 21.972], [3.217, 8.232, 19.303], [9.779, 9.643, 21.775], [2.781, 3.143, 23.359], [6.326, 10.246, 19.428], [9.745, 6.228, 19.175], [1.06, 0.407, 20.238], [0.886, 2.804, 18.219], [8.031, 1.998, 23.786], [2.781, 6.92, 21.974], [6.282, 6.919, 21.973], [8.029, 9.687, 23.733], [8.031, 5.807, 22.261], [8.062, 10.787, 20.193], [9.782, 6.921, 21.97], [1.03, 1.996, 23.784], [4.964, 8.178, 16.608], [6.749, 7.185, 16.398], [1.914, 6.988, 17.268], [9.863, 10.225, 19.42], [2.781, 8.393, 23.361], [4.53, 1.997, 23.785], [9.248, 8.274, 19.143], [6.187, 9.666, 17.278], [9.78, 1.67, 21.973], [9.013, 10.272, 17.419], [2.266, 4.46, 18.095], [4.531, 7.247, 23.785], [6.849, 5.13, 16.116], [6.28, 9.642, 21.777], [9.78, 4.394, 21.779], [4.622, 7.979, 14.671], [8.169, 8.41, 17.34], [-0.213, 10.593, 15.545], [6.282, 8.392, 23.36], [9.874, 4.296, 18.504], [3.217, 9.381, 16.814], [4.526, 4.438, 23.734], [8.027, 4.439, 23.735], [6.8, 4.691, 18.067], [6.281, 1.67, 21.974], [5.062, 5.016, 15.215], [8.033, 7.246, 23.786], [4.531, 0.556, 22.26], [8.015, 5.713, 20.082], [4.566, 0.322, 20.054], [2.78, 4.393, 21.776], [2.738, 10.126, 19.543], [6.165, 6.211, 19.262], [1.029, 0.557, 22.258], [4.494, 5.749, 20.137], [4.53, 5.807, 22.261], [4.53, 9.687, 23.734], [8.029, 0.558, 22.26], [6.28, 4.392, 21.778], [0.576, 1.935, 16.527], [2.806, 6.284, 19.162], [1.029, 9.687, 23.732], [2.574, 1.396, 18.232], [9.297, 7.128, 13.055], [2.781, 9.641, 21.776], [9.781, 3.143, 23.361], [2.935, 1.247, 16.233], [1.03, 5.807, 22.261], [1.029, 7.247, 23.786], [8.758, 8.776, 15.309], [6.743, 1.583, 18.5], [6.297, 9.676, 13.517], [8.688, 1.25, 15.078], [8.148, 3.138, 19.411], [6.862, 3.148, 15.598], [4.7, 2.794, 11.64], [8.398, 9.21, 13.202], [4.99, 3.011, 14.352], [10.097, 6.803, 15.177], [10.17, 10.422, 13.483], [3.024, 5.17, 16.139], [4.512, 6.472, 17.629], [9.126, 5.038, 11.206], [8.7, 3.18, 14.158], [1.309, 1.342, 12.851], [1.76, 0.478, 14.87], [2.675, 4.003, 12.598], [6.935, 1.08, 16.404], [8.558, 5.143, 15.049], [9.291, 6.698, 17.227]]}, "notes_on_the_results": {"known_limit": "Where our DFT code holds a lanthanide's 4f shell in the core, it uses pslibrary's PAW files with an added f projector. That projector was set by agreement with VASP, so a repeat in VASP isn't wholly independent. "}, "run_times": ["melt and quench of 2 cells with the learned potential PET-MAD, 64 runs (164 atoms): 2,499 to 4,549 s each on 4 vCPUs (AMD EPYC, Intel Xeon).", "r²SCAN relaxation in our DFT code, 127 runs (164 atoms): 147 to 1,082 s each on 16 vCPUs (AMD EPYC, Intel Xeon).", "HSE06 single point in our DFT code, 4 runs (164 atoms): 562 to 1,181 s each on 16 vCPUs (AMD EPYC, Intel Xeon)."]}